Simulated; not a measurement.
{"formula": "NaSmSe2", "space_group": "R-3m", "property": "point defect", "of": {"defect": "Mg on Na's site"}, "method": {"name": "r²SCAN+rVV10 supercell at one k-point, searched from several starting structures in PBEsol, corrected for its size, and set against HSE06's band edges", "program": "VASP 6.6.1, with our DFT code for the band edges and the permittivity, and pydefect 0.10.1 for the correction"}, "notes": ["Charges from +1 to −1 were calculated, in a supercell of 48 atoms whose images lie 11.1 Å apart. There, at one mean-value k-point, away from Γ, VASP relaxed ten defect structures with PBEsol, and then, with r²SCAN+rVV10, the best at each charge that the defect held. A relaxation stops, often at its first step in the second functional, once it is predicted to gain under 4 meV more in the first or 8 meV in the second, and that gain is counted. One that runs out of steps may have up to 50 meV left. The size correction (after Kumagai and Oba) uses a static permittivity of 9.2 to 16.2 by axis.", "The competing phases have Sm only as trivalent, so a real phase with another valence could raise the defect's least cost.", "The remaining notes are on the crystal's structure and ground state.", "Sm is calculated as trivalent, with its 4f electrons held in the core, so their moment and levels are left out. Its PAW file is pslibrary's, regenerated with an added f projector that was set by agreement with VASP.", "Sm's empty 4f level may really lie below the conduction band, and narrow the gap.", "The gap in r²SCAN+rVV10 is usually too narrow, unless a real 4f level lies inside it."], "caution": "Some of these results are doubtful; see the notes after them.", "values": {"host_band_gap_eV": 2.54, "stable_charges": [1, 0], "transition_levels": [{"charges": "+1/0", "above_valence_band_eV": 2.5, "below_conduction_band_eV": 0.04, "kind": "shallow donor"}], "formation_energy_with_fermi_level_at_valence_band_top_eV": {"+1": -1.81, "0": 0.7}, "formation_energy_with_fermi_level_in_mid_gap_eV": -0.54, "growth_for_these_energies": {"favours_the_defect": "most", "chemical_potentials_from_elements_at_0_K_eV": {"Mg": 0.0, "Na": -0.66}, "in_equilibrium_with": ["solid MgSe from the Materials Project", "solid NaSm₃Se₄ from Alexandria"]}}, "structure": {"cell": {"a": 4.191, "c": 20.617}, "sites": [["Na", "3a", 0, 0, 0], ["Sm", "3b", 0, 0, 0.5], ["Se", "6c", 0, 0, 0.2458]], "relaxed_in": "r²SCAN+rVV10", "starting_structure": "a calculated one from the Materials Project"}, "ground_state": {"method": "r²SCAN+rVV10", "program": "our DFT code", "energy_above_hull_meV_per_atom": 0, "magnetic_order_without_4f_moments": "none"}, "notes_on_the_results": {"notes": ["Aligned by the mean electrostatic potential, HSE06's valence-band top lies 0.27 eV below r²SCAN+rVV10's, and its conduction-band bottom 0.17 eV above r²SCAN+rVV10's, whose gap is 2.10 eV with the supercell's settings. The 4f electrons of Sm are held in the core, so any band edge, level or trapping that they would bring is left out. Unless it is said below, a deep level stays put while those edges move, so its depth changes by that edge's shift.", "The level (+1/0) is shallow: no deeper state of its electron was found by a search that began in PBEsol, and a hydrogen-like model with a calculated band mass of 0.47 free-electron masses binds it by roughly 0.036 eV.", "At a charge of +1, it has 6 Se at 2.87 Å, where Na had 6 Se at 3.02 Å.", "At a charge of −1 the extra electrons spread widely from each of the search's usual starting structures that settled in PBEsol, whose conduction band lies too low. So four distorted starting structures were relaxed again at a k-point where that band lies 0.26 eV higher. None gave a settled structure with those electrons localised in the gap. A DX centre isn't ruled out.", "With the Fermi level less than 1.81 eV above the valence-band top its energy is below zero, so it would form until it had pushed the Fermi level back.", "Only the nearest neighbours are listed, so longer bonds may be left out. HSE06 often makes so wide a gap too narrow, by a few tenths of an eV or, in the widest, by over 2 eV, so levels may lie further from one edge or both than is given, and one just inside the true gap may be missed. The edges' error also passes into the formation energies of charged states, and of those with a shallow or localised carrier.", "The remaining notes are on the crystal's structure and ground state.", "An estimate puts this formula's other structure higher. It rests on a stored DFT result in VASP's r²SCAN+rVV10, shifted by a fit to the scale of our DFT code's r²SCAN+rVV10. Only the shift depends on a structure that a learned potential relaxed."], "on_the_method": {"known_error": "Twenty donors' levels were 0.15 eV from measured ones on average, but the seven deeper than 0.1 eV were 0.4 off and the worst 1.4; formation energies were 0.5 eV off for Schottky and Frenkel pairs, nearly all in halides, and a like calculation of neutral oxygen vacancies was 0.8 eV off."}}, "run_times": {"this_property": ["Our DFT code, r²SCAN single point, 2 runs (4 atoms): 6 s (108 k-points) and 8 s (392 k-points) on 4 vCPUs (AMD EPYC).", "Our DFT code, r²SCAN single point with band energies, 3 runs (4 atoms): from 5 s (196 k-points, bands at 4 k-points) to 9 s (108 k-points, bands at 68 k-points) on 4 vCPUs (AMD EPYC), summing to 20 s.", "Our DFT code, HSE06 single point with band energies (4 atoms, 108 k-points, bands at 1 k-point): 18 s on 16 vCPUs (AMD EPYC).", "Our DFT code, r²SCAN DFPT Γ-point phonons, permittivity and Born charges with their ground state (4 atoms, 196 k-points, 256-point k-mesh for the field's response in a reduced basis, 1,944-point k-mesh for the sum of the electric susceptibility): 4.8 min on 4 vCPUs (AMD EPYC).", "pydefect, finite-size charge corrections, 9 runs: 2 to 3 s each on 4 vCPUs (AMD EPYC), summing to 19 s.", "Its runs, timed or not, include those on the perfect crystal, and any on an element, but not those behind its hull of competing phases."]}}